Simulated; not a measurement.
{"formula": "Tl2CrTi2S6", "space_group": "P-1", "property": "relaxed structure and formation energy", "method": {"name": "r²SCAN", "program": "our DFT code", "known_error": "On compounds other than oxides and halides in our tests, it missed measured formation enthalpies by 0.06 eV per atom and volumes by 1.6% on average. Its competing phases and elements may have used any of our builds. Put on one zero, their energies agreed within 0.13 meV per atom in nine of ten, but about one magnetic run in fifty ended in another state."}, "notes": ["A learned potential took the relaxation's first steps, and DFT finished it. No distortion of lower symmetry was looked for, except any that an order of spins or orbitals brings, so the crystal may be unstable against one.", "The values with spin–orbit coupling rest on a further run, with no atom moved and the spins started along c. All the others leave it out. In our tests on six compounds, our DFT code and VASP differed by 0.01 eV per atom on average in the coupling's effect on the formation energy.", "The hull is built from a list of measured and predicted phases of these elements, in the same method. Most of those were relaxed by a learned potential and then loosely by DFT, which in a few left the potential's cell as it was.", "In our tests the cohesive energies of 22 transition metals missed by 0.4 eV per atom on average, and a compound carries its elements' errors in proportion.", "Without spin–orbit coupling, which lowers free atoms of Tl, Pb, Bi and Po, the cohesive energy is too high.", "A label such as S1 counts that element's sites, in the structure's order.", "Our list of phases has no other structure of this formula, so none was compared.", "Its gap is called direct or indirect in the zone of the magnetic cell, which is twice as large as the crystal's primitive cell and folds its bands.", "r²SCAN can choose the wrong magnetic order, or give one to a crystal that really has none."], "caution": "Some of these results are doubtful; see the notes after them.", "structure": {"cell": {"a": 6.058, "b": 6.107, "c": 7.883, "alpha": 74.1, "beta": 82.84, "gamma": 60.44}, "sites": [["Tl", "2i", 0.3319, 0.8276, 0.4954], ["Cr", "1a", 0, 0, 0], ["Ti", "2i", 0.3478, 0.308, 0.0002], ["S", "2i", 0.0019, 0.2678, 0.1764], ["S", "2i", 0.3198, 0.0705, 0.8104], ["S", "2i", 0.3314, 0.6058, 0.1759]], "relaxed_in": "r²SCAN", "before_relaxation": {"source": "a calculated one from the Alexandria database", "space_group": "C2/m", "cell": {"a": 6.011, "b": 10.412, "c": 8.003, "beta": 105.32}, "sites": [["Tl", "4g", 0, 0.1684, 0], ["Cr", "2c", 0, 0, 0.5], ["Ti", "4h", 0, 0.3307, 0.5], ["S", "4i", 0.2649, 0, 0.3196], ["S", "8j", 0.2282, 0.1631, 0.6817]]}}, "values": {"formation_energy_eV_per_atom": -1.169, "energy_above_hull_meV_per_atom": 17, "cohesive_energy_eV_per_atom": 4.33, "band_gap_eV": 0.24, "gap_is_direct": true, "least_direct_gap_eV": 0.24, "density_g_per_cm3": 5.1, "volume_Å3_per_atom": 22.18, "magnetic_order": "antiferromagnetic", "kind_of_order_is_decided_in_this_method": false, "net_moment_μB_per_formula_unit": 0.0, "formation_energy_with_spin_orbit_eV_per_atom": -1.141, "band_gap_with_spin_orbit_eV": 0.23, "dimensions_of_bonding": 3, "is_polar": false, "nearest_neighbours_Å": {"Cr–S": 2.42, "Ti–S": 2.42, "Tl–S": 3.13}, "neighbours": {"Tl": "6 S at 3.13 to 3.20 Å and 3 Tl (1 at 3.46, 1 at 3.50 and 1 at 3.60 Å)", "Cr": "6 S (4 at 2.42 and 2 at 2.43 Å) [CrS₆ octahedron, angles 87 to 93°]", "Ti": "6 S at 2.42 to 2.55 Å and 1 Ti at 3.27 Å [TiS₆ octahedron, angles 82 to 95°]", "S1": "1 Cr at 2.42 Å, 2 Ti at 2.44 and 2.55 Å and 2 Tl at 3.13 and 3.19 Å", "S2": "2 Ti at 2.42 and 2.43 Å, 1 Cr at 2.43 Å and 2 Tl at 3.14 and 3.20 Å", "S3": "1 Cr at 2.42 Å, 2 Ti at 2.43 and 2.53 Å and 2 Tl at 3.17 and 3.18 Å"}, "shortest_distances_of_other_pairs_Å": {"Cr–Ti": 3.44}, "lowest_mixture_of_other_formulas": [{"formula": "TlTi2S4", "space_group": "C2/m", "share_of_atoms": 0.504, "formation_energy_eV_per_atom": -1.369, "structure_is_from": "Alexandria"}, {"formula": "TlCr3S5", "space_group": "C2/m", "share_of_atoms": 0.273, "formation_energy_eV_per_atom": -0.988, "structure_is_from": "the Materials Project"}, {"formula": "Tl4TiS4", "space_group": "P2_1/c", "share_of_atoms": 0.171, "formation_energy_eV_per_atom": -0.853, "structure_is_from": "the Materials Project"}, {"formula": "TlTi5S8", "space_group": "C2/m", "share_of_atoms": 0.053, "formation_energy_eV_per_atom": -1.527, "structure_is_from": "the Materials Project"}], "energy_above_that_mixture_meV_per_atom": 17}, "notes_on_the_results": {"notes": ["The crystal's relaxation began in space group C2/m with 11 atoms in the primitive cell, and didn't keep that symmetry.", "Through its 6 S, Tl shares edges with 3 Tl, 2 Cr and 4 Ti, and corners with 2 Cr and 4 Ti. Through its 6 S, Cr shares edges with 4 Tl and 6 Ti, and corners with 4 Tl. Through its 6 S, Ti shares edges with 4 Tl, 3 Cr and 3 Ti, and corners with 4 Tl.", "The formation energy is relative to hcp Tl, antiferromagnetic bcc Cr, ω-Ti (lower in r²SCAN than its usual form) and orthorhombic S₈.", "The magnetic order is undecided, since the orders that were compared may have ended in different structures or states.", "Against the structure on which the magnetic orders were first compared, the lowest one's relaxation strains the crystal by up to 1.5% and shifts atoms by up to 0.12 Å.", "Spin–orbit coupling changes the gap by at most a third, and on average narrows the direct gaps by under a third of the least one, so the bands are taken not to be inverted by it.", "Calculated moments can open a gap as narrow as this crystal's in one that is really a metal, as r²SCAN's do in TaSe₂, though a real gap may also be wider."]}, "run_times": {"relaxation_and_ground_state": ["The learned potential PET-OMat, first guess at the structure, which DFT may not use (11 atoms): 8 s on 4 vCPUs (AMD EPYC).", "Our DFT code, r²SCAN single point (11 atoms, 45 k-points, spin-polarised): 92 s on 4 vCPUs (AMD EPYC).", "Our DFT code, r²SCAN relaxation, 11 runs (spin-polarised): from 27 s (11 atoms, 180 k-points, 7 steps) to 1.9 min (22 atoms, 256 k-points, 2 steps) on 16 vCPUs, summing to 12 min.", "Our DFT code, r²SCAN single point (11 atoms, 144 k-points, light settings): 21 s on 4 vCPUs (Intel Xeon).", "Our DFT code, r²SCAN single point, 10 runs (spin-polarised, light settings): from 7 s (11 atoms, 144 k-points) to 50 s (22 atoms, 72 k-points) on 16 vCPUs, summing to 4.0 min.", "Our DFT code, r²SCAN single point with band energies, 3 runs (22 atoms, spin-polarised): from 19 s (24 k-points, bands at 12 k-points) to 1.9 min (256 k-points, bands at 152 k-points) on 16 vCPUs (Intel Xeon), summing to 4.0 min.", "Our DFT code, r²SCAN+SOC single point with band energies, 2 runs (22 atoms, 24 k-points): 70 s (with a search for the band edges over many further k-points) and 77 s (bands at 12 k-points) on 16 vCPUs (Intel Xeon).", "Together these used 6.0 vCPU-hours."]}}